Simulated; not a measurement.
{"formula": "RuAl", "space_group": "Pm-3m", "property": "orbital make-up of the electronic states", "method": {"name": "r²SCAN, with Löwdin's projections of the states", "program": "our DFT code", "known_error": "In our tests on 61 crystals, our DFT code and VASP agreed within 0.05 eV on a centre and 1 point on a share nine times in ten, but another choice of orbitals often changes a share by 10 to 60% of itself, and typically moves a centre by 0.1 eV, or by 0.3 for an early metal's d and 0.7 for a metal's p."}, "notes": ["Our DFT code projects the states on free atoms' orbitals, made orthogonal by Löwdin's method, and our own script averages over energy, so counts and shares are approximate.", "A shell's centre is the mean energy of the middle 80% of its filled states, over all its element's atoms, and its marks are the means around their 10% and 90% points. Its count includes its share of the bonds, so a formally empty shell has one too.", "Energies are from the Fermi level, and states are counted down to −12 eV, or −17 for Al 3p. A shell may have gaps between its marks, so its centre is a mean and needn't be a level. Weight in a distant band can pull a mark far out, and the centre too.", "Densities of states are of both spins, and are converged to about 5%, except beside narrow peaks and in dips. Those at the Fermi level are averaged over about 0.1 eV, so beside a steep edge they take in its tail.", "The rest of the states lies in shells that aren't named, such as most elements' outer s, or in no orbital, as between the atoms. Most metals' empty p shells aren't projected on, so their neighbours' counts and shares take in part of that weight."], "structure": {"cell": {"a": 2.982}, "sites": [["Ru", "1a", 0, 0, 0], ["Al", "1b", 0.5, 0.5, 0.5]], "relaxed_in": "r²SCAN", "starting_structure": "a measured one from the Crystallography Open Database"}, "values": {"filled_shells": {"Ru 4d": {"electrons_per_atom": 7.6, "centre_eV": -2.11, "lower_mark_eV": -4.8, "upper_mark_eV": -0.5}, "Al 3p": {"electrons_per_atom": 2.0, "centre_eV": -3.67, "lower_mark_eV": -7.0, "upper_mark_eV": -0.9}}, "states_at_the_fermi_level_per_eV_per_atom": 0.77, "mean_states_per_eV_per_atom_in_ranges_from_the_fermi_level": {"−1.5 to 0 eV": 1.19, "−0.3 to 0 eV": 0.86, "0 to 0.3 eV": 0.67, "0 to 1.5 eV": 0.28}, "shares_at_the_fermi_level_percent": {"Ru 4d": 86, "Al 3p": 10, "the rest": 4}, "states_at_the_fermi_level_per_eV_per_atom_of_its_element": {"Ru 4d": 1.32, "Al 3p": 0.16}}, "ground_state": {"method": "r²SCAN", "program": "our DFT code", "energy_above_hull_meV_per_atom": 0, "magnetic_order": "none"}, "notes_on_the_results": {"notes": ["Within 1.5 eV of the Fermi level the density of states, per eV and atom and averaged over about 0.1 eV, is highest (1.67) at −1.05 eV. It stays above half of that from −1.38 to −0.12 eV. Within 1.5 eV of the Fermi level it is lowest (0.11) at the upper end of that range."]}, "run_times": {"this_property": ["Our DFT code, r²SCAN single point with density of states (2 atoms, 12×12×12 k-mesh, 22×22×22 k-mesh for the density of states): 3 s on 4 vCPUs (AMD EPYC)."]}}